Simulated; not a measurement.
{"formula": "HfPdZn11", "space_group": "C2/m", "property": "optical response and colour of a metal", "method": {"name": "r²SCAN", "program": "dft", "known_error": "In our tests on 21 metals, its reflectance near 633 nm missed the measured one by 4 percentage points in the median, but by 19 to 28 in copper, TiN and AuAl₂, and in an earlier test by 38 in VN."}, "notes": ["The spectrum is that of independent particles, without local fields or spin–orbit coupling. The free electrons' damping isn't calculated, but taken as 0.1 eV. The transitions between bands are smeared by 0.1 eV, and their lifetimes, which would smooth peaks and dips, are left out.", "A reflectance is a flat surface's at normal incidence, and the colour is that of its mirror reflection in daylight. They and ε are means over polarisations. The film is free-standing and has that mean ε, and the sunlight is AM1.5G. The sphere is far smaller than the wavelength, and a value for a range is a mean over photon energy. The dip is the lowest clear local minimum from 390 to 750 nm, and its place is only rough.", "The lowest plasmon is taken as the first energy at which ε₁ rises through zero with an ε₂ under 2, or under 5 if that zero is sharp. The strongest peak of energy loss can lie far higher. Over 8 eV ε₁ often grazes zero, so the plasmon can be many eV wide, and another zero could have counted. Its energy hasn't been tested against measurement."], "values": {"unscreened_plasma_energy_of_free_electrons_eV": 5.17, "least_unscreened_plasma_energy_over_polarisations_eV": 4.59, "polarisation_of_plasmon_and_onset": "in the direction in which the crystal conducts best", "lowest_plasmon_eV": 12.97, "interband_onset_eV": null, "reflectance_percent": {"450 nm": 53, "550 nm": 56, "633 nm": 59, "650 nm": 59}, "permittivity_at_633_nm": {"ε1": -3.7, "ε2": 21}, "dip_in_reflectance": {"wavelength_nm": 470, "reflectance_percent": 53}, "interband_ε2": {"0.5 eV": 80, "0.75 eV": 68, "1 eV": 45, "1.25 eV": 31, "1.5 eV": 24, "2 eV": 21, "3 eV": 22, "5 eV": 6.2}, "plasmonic_quality_−ε1/ε2_at_633_nm": 0.17, "colour_CIELAB": {"L*": 80, "a*": 2, "b*": 3, "C*": 3}, "sunlight_absorbed_by_an_opaque_piece_percent": 35, "daylight_through_a_10_nm_film_percent": 22, "width_of_hyperbolic_range_eV": 0.0, "absorption_of_a_small_sphere_in_water_um2_per_um3": {"400 to 700 nm": 13, "700 to 1350 nm": 4.3}, "mean_interband_ε2_from_800_to_2500_nm": 48}, "structure": {"cell": {"a": 5.06, "b": 12.245, "c": 6.626, "beta": 112.21}, "sites": [["Hf", "2a", 0, 0, 0], ["Pd", "2c", 0, 0, 0.5], ["Zn", "2d", 0, 0.5, 0.5], ["Zn", "4e", 0.25, 0.25, 0], ["Zn", "8j", 0.1007, 0.3942, 0.2095], ["Zn", "8j", 0.1687, 0.1748, 0.3502]], "relaxed_in": "r²SCAN", "starting_structure": "a calculated one from the Alexandria database"}, "ground_state": {"method": "r²SCAN", "program": "dft", "energy_above_hull_meV_per_atom": 31, "magnetic_order": "none"}, "notes_on_the_results": {"notes": ["The free electrons' plasma energy is 5.17 eV (6.1 at 8° from a, 4.7 nearly perpendicular to the ab plane and 4.6 along b). The plasmon is given for light polarised in the direction in which the crystal conducts best. With the transitions between bands, the lowest plasmon lies at 12.97 eV, where that polarisation's ε₁ rises through zero and ε₂, with the free electrons' part, is 0.94.", "For light polarised in the direction in which the crystal conducts best, the ε₂ of the transitions between bands is already over 1 at 0.3 eV, the lowest energy that is looked at, so no onset is given. A clear window, in which it stays under 1 just above the plasmon, is looked for only where the plasmon lies under 5 eV.", "At 633 nm, by axis, ε is −8.7 + 18i at 10° from a, −3.0 + 22i nearly perpendicular to the ab plane and 0.49 + 25i along b. Depending on the polarisation, the reflectance runs from 57 to 62%, a contrast of 6 points by the unrounded values.", "The absorption of a small sphere of it in water has no strong, clear peak between 0.5 and 5 eV, but rises to 65 μm² per μm³ by 5 eV. The sphere's plasmon needs ε₁ near −3.5 and a small ε₂.", "From 2.46 eV to 2.98 eV, ε₁ is negative for one polarisation and positive for another, and that is the widest of several such stretches. But to count as hyperbolic it has to be larger in size than ε₂ in both, and no such range is 0.05 eV wide. Within that stretch it comes nearest at 2.82 eV, where ε is −2.5 + 20i at 46° from a and 2.7 + 22i along b."]}, "run_times": {"this_property": ["r²SCAN single point with independent-particle optics (13 atoms, 375 k-points, 160 bands, k·p interpolation between the k-points): 1.7 min on 16 vCPUs (AMD EPYC)."]}}